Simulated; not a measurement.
{"formula": "Mn2PtTe6", "space_group": "P-31m", "property": "electric field gradients and quadrupole couplings", "method": {"name": "r²SCAN+rVV10", "program": "dft", "known_error": "These runs use the DFT code's usual PAW data, as the ground state did."}, "notes": ["The gradients are for atoms at rest. Vzz is the tensor's principal value of largest size. A coupling is the size of eQVzz/h, for the isotope's tabulated quadrupole moment Q (Stone, IAEA, INDC(NDS)-0833, 2021).", "Spin–orbit coupling is left out, which can move the gradients at and beside Pt and Te. In our tests it moved some heavy elements' by next to nothing, and Bi's in Bi₂Se₃ by over half.", "We haven't compared a gradient at Pt with measurement, so the known error doesn't cover it.", "The gradients are those of the magnetic state, whose order, uneven filling of the orbitals or slight distortion can give a site a gradient or an asymmetry that the structure's symmetry forbids. Where it makes a site's atoms differ, the largest is given. An NQR line leaves out the hyperfine field of that order, which would split it.", "The remaining notes are on the crystal's structure and ground state.", "r²SCAN+rVV10 can give a metal moments that are too large, or that the real one lacks, and can choose the wrong order."], "caution": "Some of these results are doubtful; see the notes after them.", "values": {"sites": {"Mn": {"Vzz_1e21_V_per_m2": 1.22, "asymmetry": 0.0, "isotope": "55Mn", "quadrupole_coupling_size_MHz": 9.73, "highest_NQR_line_MHz": 2.92}, "Pt": {"Vzz_1e21_V_per_m2": 2.05, "asymmetry": 0.0, "Vzz_axis": "along c"}, "Te": {"Vzz_1e21_V_per_m2": 18.8, "asymmetry": 0.44}}}, "structure": {"cell": {"a": 6.888, "c": 5.726}, "sites": [["Mn", "2c", "1/3", "2/3", 0], ["Pt", "1a", 0, 0, 0], ["Te", "6k", 0.3302, 0, 0.2535]], "relaxed_in": "r²SCAN+rVV10", "starting_structure": "a calculated one from the Alexandria database"}, "ground_state": {"method": "r²SCAN+rVV10", "program": "dft", "energy_above_hull_meV_per_atom": 28, "magnetic_order": "ferromagnetic"}, "notes_on_the_results": {"notes": ["By Löwdin's projections in the DFT code, Pt's d orbitals hold 8.90 electrons, and dxy + dx²−y² − (dxz + dyz)/2 − dz² is 0.00, with z along the axis of Vzz. These counts move charge from anions to cations, so they compare only between sites with like neighbours, and to about 0.03 electron. A positive imbalance makes Vzz more positive, but uneven p orbitals, which aren't counted, often outweigh it.", "The gradient at Pt is what is left of large parts that cancel.", "At Mn and Te, a coarser mesh of k-points may change the gradient by up to a quarter, or by 0.04 × 10²¹ V/m² where it is small."]}, "run_times": {"this_property": ["r²SCAN+rVV10 single point with electric field gradients (9 atoms, 2,016 k-points, spin-polarised): 2.0 min on 16 vCPUs (Intel Xeon).", "r²SCAN+rVV10 single point with electric field gradients on a coarser k-mesh as a check (9 atoms, 1,100 k-points, spin-polarised): 63 s on 16 vCPUs (Intel Xeon).", "r²SCAN+rVV10 single point (9 atoms, 441 k-points, spin-polarised): 33 s on 16 vCPUs (AMD EPYC).", "Together these used 58 vCPU-minutes."]}}